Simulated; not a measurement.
{"series": "Al(CH3)I2* → Al(CH3)I* + I*, on the clean faces of conductors", "what_changes": "the face", "about": "These values are gathered from the members' own records, and the series may have further members that aren't given here. A pair of members is compared in the methods that have both. The methods disagree on it if two put it in opposite orders, each by more than any stated margin, and it's otherwise too close to tell if one is within that margin. Signs are counted likewise. A percentage is null where the mean size is within the margin. Agreement between methods doesn't show that they're right.", "quantities": [{"quantity": "the reaction's energy, in eV", "methods_and_checks": ["Plane-wave PAW DFT. rev-vdW-DF2 made the structures and vibrations, from starts that learned potentials proposed, and r²SCAN+rVV10, optB88-vdW and RPBE are single points on those structures. optB88-vdW is close kin to rev-vdW-DF2, so their agreement shows little, and RPBE has no dispersion, so it binds large fragments too weakly. A star marks what is adsorbed. Each fragment is alone in its cell on a clean face, where a film that grows is crowded and rough. Energies are electronic, with no zero-point energy unless they say so. Against 9 binding energies of H, O and small molecules on Ru, Rh and Ir, derived from measurements, the mean absolute error was 0.33 eV (29% of the mean size) in rev-vdW-DF2, 0.49 (43%) in r²SCAN+rVV10, 0.33 (29%) in optB88-vdW and 0.29 (25%) in RPBE. In rev-vdW-DF2, all of them were too strong. RPBE's error is mostly that of NH₃ and two alkanes, which it binds too weakly or not at all. In rev-vdW-DF2, 7 differences between them of over 0.2 eV (0.61 on average) were 25% off, and 100% had the right sign. So rev-vdW-DF2 missed our pass mark (0.2 eV and 25%, with differences under 50% off and 85% right in sign). Trends between faces are barely tested. No measured case had a halogen, a precursor or a large ligand, or was on Mo or a compound. In all 26 whole reactions that were checked against tabulated enthalpies (of metal halides, carbonyls and RuO₄), all four methods put the way from the gaseous precursor to the film too far uphill, by a mean 1.6 to 1.9 eV a molecule (47% to 57% of the mean size). Their spread doesn't show this error, and how it's shared among the steps is unknown."], "members": [{"member": "Al₃Sc(111)", "r²SCAN+rVV10": -0.2, "optB88-vdW": -0.14, "RPBE": -0.22}, {"member": "Al₃Ta(110)", "rev-vdW-DF2": 0.26, "r²SCAN+rVV10": 0.29, "optB88-vdW": 0.27, "RPBE": 0.14}, {"member": "Al₃Ti(110)", "rev-vdW-DF2": 0.03, "r²SCAN+rVV10": 0.01, "optB88-vdW": 0.04, "RPBE": -0.06}, {"member": "Cu(111)", "rev-vdW-DF2": 0.01, "r²SCAN+rVV10": -0.06, "optB88-vdW": 0.03, "RPBE": -0.01}, {"member": "D0₂₃-ZrAl₃(110)", "rev-vdW-DF2": -0.31, "r²SCAN+rVV10": -0.32, "optB88-vdW": -0.29, "RPBE": -0.42}, {"member": "Mo(110)", "note": "Al(CH3)I2* has a pose 0.41 eV lower in rev-vdW-DF2 that counts as broken, though its Al–I distance is only 3.44 Å, so its energy depends on where a bond is taken to end. Al(CH3)I* has a pose 0.29 eV lower in rev-vdW-DF2 that counts as broken, though its Al–I distance is only 3.50 Å, so its energy depends on where a bond is taken to end.", "rev-vdW-DF2": -0.18, "r²SCAN+rVV10": -0.17, "optB88-vdW": -0.19, "RPBE": -0.25}, {"member": "Mo(111)", "rev-vdW-DF2": -0.56, "r²SCAN+rVV10": -0.65, "optB88-vdW": -0.54, "RPBE": -0.52}, {"member": "γ-TiAl(110)", "rev-vdW-DF2": 0.0, "r²SCAN+rVV10": 0.01, "optB88-vdW": 0.02, "RPBE": -0.07}, {"member": "η₂-CuAl(001)", "rev-vdW-DF2": 0.12, "r²SCAN+rVV10": 0.25, "optB88-vdW": 0.1, "RPBE": 0.08}, {"member": "θ-CuAl₂(001)", "rev-vdW-DF2": 0.05, "r²SCAN+rVV10": -0.11, "optB88-vdW": 0.07, "RPBE": 0.06}, {"member": "θ-CuAl₂(101)", "r²SCAN+rVV10": -0.25, "optB88-vdW": -0.12, "RPBE": -0.19}]}, {"quantity": "the barrier, as the rise from the reactants to the highest of them, the top and the products, in eV", "methods_and_checks": ["Plane-wave PAW DFT. rev-vdW-DF2 made the structures and vibrations, from starts that learned potentials proposed, and r²SCAN+rVV10, optB88-vdW and RPBE are single points on those structures. optB88-vdW is close kin to rev-vdW-DF2, so their agreement shows little, and RPBE has no dispersion, so it binds large fragments too weakly. A star marks what is adsorbed. Each fragment is alone in its cell on a clean face, where a film that grows is crowded and rough. Energies are electronic, with no zero-point energy unless they say so. Against 15 barriers of small molecules on Ru, Rh, Ir and NiAl, derived from measurements (three are those of functionals that match molecular beams, one of them RPBE), the mean absolute error was 0.41 eV (46% of the mean size) in rev-vdW-DF2, 0.50 (55%) in r²SCAN+rVV10, 0.35 (39%) in optB88-vdW and 0.16 (18%) in RPBE. On average rev-vdW-DF2 put the 7 from the gas 0.56 eV (77%) too low, the 5 splittings on the surface 0.29 eV (31%) too low and the 3 recombinations 0.28 eV (22%) too high. In rev-vdW-DF2, 29 differences between them of over 0.2 eV (0.87 on average) were 58% off, and 86% had the right sign. So rev-vdW-DF2 missed our pass mark (0.2 eV and 25%, with differences under 50% off and 85% right in sign). RPBE met it. Trends between faces are barely tested. No measured case had a halogen, a precursor or a large ligand, or was on Mo or a silicide. In all 26 whole reactions that were checked against tabulated enthalpies (of metal halides, carbonyls and RuO₄), all four methods put the way from the gaseous precursor to the film too far uphill, by a mean 1.6 to 1.9 eV a molecule (47% to 57% of the mean size). Their spread doesn't show this error, and how it's shared among the steps is unknown."]}]}